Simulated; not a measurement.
{"formula": "RbMgCl3·6H2O", "space_group": "C2/c", "property": "a calculation that gave no result", "of": {"calculation": "Bader's analysis"}, "method": {"name": "Bader's analysis, for the crystal as relaxed in r²SCAN", "program": "dft"}, "notes": ["The remaining notes are on the crystal's structure and ground state.", "The gap in r²SCAN is typically 20 to 30% too narrow, by our tests."], "structure": {"cell": {"a": 9.312, "b": 9.546, "c": 13.312, "beta": 90.13}, "sites": [["Rb", "4e", 0, 0.4989, 0.25], ["Mg", "4a", 0, 0, 0], ["O", "8f", 0.0888, 0.0112, 0.6413], ["O", "8f", 0.0938, 0.1879, 0.464], ["O", "8f", 0.1809, 0.1026, 0.9494], ["H", "8f", 0.0614, 0.2819, 0.4811], ["H", "8f", 0.1225, 0.0703, 0.1784], ["H", "8f", 0.135, 0.0923, 0.6717], ["H", "8f", 0.1529, 0.1983, 0.4043], ["H", "8f", 0.1951, 0.1528, 0.8865], ["H", "8f", 0.2237, 0.4212, 0.0259], ["Cl", "4b", 0, 0.5, 0], ["Cl", "8f", 0.2457, 0.2406, 0.254]], "relaxed_in": "r²SCAN", "starting_structure": "a calculated one from the Alexandria database"}, "ground_state": {"method": "r²SCAN", "program": "dft", "energy_above_hull_meV_per_atom": 0, "magnetic_order": "none"}, "notes_on_the_results": {"notes": ["The DFT code has no result, since this run didn't finish.", "The remaining notes are on the crystal's structure and ground state.", "The crystal's relaxation began in space group P1 with 46 atoms in the primitive cell, and ended within 0.03 Å of the higher symmetry of space group C2/c."]}, "run_times": {"this_calculation": ["r²SCAN single point with Bader charges, stopped by an error, 3 runs (46 atoms, 64 k-points): 11 to 13 min each on 16 vCPUs (Intel Xeon), summing to 37 min."]}}